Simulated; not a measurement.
{"formula": "K2Mg(H2P2O7)2·2H2O", "space_group": "P-1", "property": "orbital make-up of the electronic states", "method": {"name": "r²SCAN, with Löwdin's projections of the states", "program": "our DFT code", "known_error": "In our tests on 61 crystals, our DFT code and VASP agreed within 0.05 eV on a centre and 1 point on a share nine times in ten, but another choice of orbitals often changes a share by 10 to 60% of itself, and typically moves a centre by 0.1 eV, or by 0.3 for an early metal's d and 0.7 for a metal's p."}, "notes": ["Our DFT code projects the states on free atoms' orbitals, made orthogonal by Löwdin's method, and our own script averages over energy, so counts and shares are approximate.", "A shell's centre is the mean energy of the middle 80% of its filled states, over all its element's atoms, and its marks are the means around their 10% and 90% points. Its count includes its share of the bonds, so a formally empty shell has one too.", "What a shell has below the lowest energy that is counted, as in the 2s bands of N, O and F, is left out, so its count can be short.", "Energies are from the valence-band top, and states are counted down to −12 eV, or −17 for K 3p. A shell may have gaps between its marks, so its centre is a mean and needn't be a level. Weight in a distant band can pull a mark far out, and the centre too.", "The shares of the highest filled and the lowest empty state are means over any states that are degenerate with them. Those within 0.3 eV can differ, since a flatter band nearby can outweigh that state.", "The remaining notes are on the crystal's structure and ground state.", "The gap in r²SCAN is typically 20 to 30% too narrow, by our tests."], "caution": "Some of these results are doubtful; see the notes after them.", "structure": {"cell": {"a": 6.829, "b": 7.374, "c": 7.58, "alpha": 80.6, "beta": 72.13, "gamma": 82.76}, "sites": [["K", "2i", 0.3832, 0.7593, 0.2063], ["Mg", "1a", 0, 0, 0], ["H", "2i", 0.118, 0.3119, 0.782], ["H", "2i", 0.1298, 0.1748, 0.6406], ["H", "2i", 0.2552, 0.4499, 0.0288], ["H", "2i", 0.4463, 0.2259, 0.4248], ["P", "2i", 0.1772, 0.2237, 0.2532], ["P", "2i", 0.2514, 0.6845, 0.7413], ["O", "2i", 0.056, 0.2047, 0.7668], ["O", "2i", 0.0642, 0.7269, 0.6483], ["O", "2i", 0.2005, 0.1032, 0.1053], ["O", "2i", 0.2372, 0.8215, 0.8712], ["O", "2i", 0.2477, 0.4852, 0.83], ["O", "2i", 0.2644, 0.1432, 0.4108], ["O", "2i", 0.2707, 0.4125, 0.1609], ["O", "2i", 0.4365, 0.7101, 0.5601]], "relaxed_in": "r²SCAN", "starting_structure": "a measured one from the Crystallography Open Database"}, "values": {"filled_shells": {"K 3p": {"electrons_per_atom": 6.0, "centre_eV": -10.69, "lower_mark_eV": -10.8, "upper_mark_eV": -10.6}, "H 1s": {"electrons_per_atom": 0.4, "centre_eV": -6.7, "lower_mark_eV": -8.6, "upper_mark_eV": -3.9}, "P 3p": {"electrons_per_atom": 1.1, "centre_eV": -5.07, "lower_mark_eV": -8.7, "upper_mark_eV": -2.0}, "O 2p": {"electrons_per_atom": 5.1, "centre_eV": -2.71, "lower_mark_eV": -6.9, "upper_mark_eV": -0.5}}, "shares_within_0.3_eV_of_the_valence_band_top_percent": {"O 2p": 98, "the rest": 1}, "shares_within_0.3_eV_of_the_conduction_band_bottom_percent": {"H 1s": 10, "O 2p": 3, "the rest": 86}, "shares_of_the_highest_filled_state_percent": {"O 2p": 99, "the rest": 1}, "shares_of_the_lowest_empty_state_percent": {"H 1s": 10, "O 2p": 1, "the rest": 88}}, "ground_state": {"method": "r²SCAN", "program": "our DFT code", "energy_above_hull_meV_per_atom": 0, "magnetic_order": "none"}, "notes_on_the_results": {"notes": ["The highest energy at which K 3p holds most of the states is −10.62 eV, and the next band begins 0.40 eV above that.", "The rest of the states lies in shells that aren't named, such as most elements' outer s, or in no orbital, as between the atoms. At the conduction-band bottom it is so large that the named shells are a poor description. Most metals' empty p shells aren't projected on, so their neighbours' counts and shares take in part of that weight."]}, "run_times": {"this_property": ["Our DFT code, r²SCAN single point with density of states (31 atoms, 4×4×4 k-mesh, 576-point k-mesh for the density of states): 73 s on 16 vCPUs (AMD EPYC)."]}}